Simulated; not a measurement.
{"formula": "Nb6Mo5Fe", "space_group": "Immm", "property": "electric field gradients and quadrupole couplings", "method": {"name": "r²SCAN", "program": "dft", "known_error": "In our tests on 74 crystals, none a known magnet or with a U, 83 quadrupole couplings lay typically 10% from the measured ones, but small ones can be far off, and in four salts with nearly degenerate d orbitals Fe's Mössbauer splittings were mostly 1.6 to 3 times too large."}, "notes": ["The gradients are those of the magnetic state, whose order, uneven filling of the orbitals or slight distortion can give a site a gradient or an asymmetry that the structure's symmetry forbids.", "The remaining notes are on the crystal's structure and ground state.", "r²SCAN puts the magnetic metals Cr, Fe and Co too low in energy beside many of their compounds, so one that has been made can seem unstable, most of all where that element is among its competing phases.", "r²SCAN can give a metal moments that are too large, or that the real one lacks, and can choose the wrong order."], "caution": "Some of these results are doubtful; see the notes after them.", "values": {"sites": null}, "structure": {"cell": {"a": 4.522, "b": 6.402, "c": 13.585}, "sites": [["Nb", "4g", 0, 0.2508, 0], ["Nb", "8l", 0, 0.2496, 0.3342], ["Mo", "2b", 0, 0.5, 0.5], ["Mo", "4i", 0, 0, 0.1668], ["Mo", "4j", 0.5, 0, 0.3356], ["Fe", "2c", 0.5, 0.5, 0]], "relaxed_in": "r²SCAN", "starting_structure": "a calculated one from the Alexandria database"}, "ground_state": {"method": "r²SCAN", "program": "dft", "energy_above_hull_meV_per_atom": 36, "magnetic_order": "antiferromagnetic"}, "notes_on_the_results": {"notes": ["The gradients are for atoms at rest. Vzz is the tensor's principal value of largest size, in 10²¹ V/m², and η its asymmetry. C_Q is the size of eQVzz/h, for ⁹³Nb, which has spin 9/2 and Q = −320 mb (Stone, IAEA, INDC(NDS)-0833, 2021). A site's number counts its element's sites in the structure's order. None is given as a value, since a gradient at Nb didn't settle.", "The gradient at Nb1 didn't settle, since its Vzz of about +0.79 changes by 0.24 on a coarser mesh of k-points.", "The gradient at Nb2 didn't settle, since its Vzz of about +0.48 changes by 0.21 on a coarser mesh of k-points.", "Vzz at other sites: Mo1 +5.70, Mo2 +0.17, Mo3 −2.55, Fe −0.18. Vzz at Mo2 and Fe is unsure, since it changes much with the k-points.", "At another element's site that isn't called unsure, a coarser mesh of k-points may change the gradient by up to a quarter, or by 0.04 × 10²¹ V/m² where it is small.", "The remaining notes are on the crystal's structure and ground state.", "A non-collinear magnetic order, of which none was calculated, is likely to be lower."]}, "run_times": {"this_property": ["r²SCAN single point with electric field gradients, 2 runs (24 atoms, spin-polarised): 95 s (240 k-points) and 2.8 min (480 k-points) on 16 vCPUs (AMD EPYC)."]}}